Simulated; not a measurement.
{"formula": "C9H10AsNO4", "space_group": "P-1", "property": "spin–orbit splittings at the band edges", "method": {"name": "r²SCAN with spin–orbit coupling", "program": "dft", "known_error": "In our tests on 11 semiconductors with no atom heavier than tellurium, r²SCAN's split-off energies were typically 5% under the measured ones (in Carrier and Wei, arXiv:cond-mat/0403409), while its gaps are usually too narrow, and its spin splittings have had only one test against measurement (Sakano et al., arXiv:1205.3005)."}, "notes": ["The bands, and so the gap, were made self-consistent with spin–orbit coupling, with no atom moved.", "The crystal has an inversion, which with time reversal keeps every level twofold, so no band's spins are split.", "Coordinates of k are in the reciprocal axes of the conventional cell.", "The remaining notes are on the crystal's structure and ground state.", "In a crystal of molecules, the gap in r²SCAN+rVV10 was typically 35 to 45% narrower than by G₀W₀ in our tests."], "structure": {"cell": {"a": 7.976, "b": 8.021, "c": 8.256, "alpha": 96.97, "beta": 100.37, "gamma": 108.9}, "sites": [["C", "2i", 0.0108, 0.1678, 0.3573], ["C", "2i", 0.0293, 0.0011, 0.744], ["C", "2i", 0.0971, 0.8239, 0.0742], ["C", "2i", 0.1166, 0.794, 0.5648], ["C", "2i", 0.2029, 0.1302, 0.7648], ["C", "2i", 0.2727, 0.8397, 0.0318], ["C", "2i", 0.2878, 0.9235, 0.586], ["C", "2i", 0.2926, 0.709, 0.93], ["C", "2i", 0.3289, 0.0908, 0.6853], ["H", "2i", 0.0823, 0.6643, 0.4857], ["H", "2i", 0.1355, 0.4615, 0.1611], ["H", "2i", 0.1797, 0.585, 0.8735], ["H", "2i", 0.2323, 0.0685, 0.2255], ["H", "2i", 0.2359, 0.2615, 0.8391], ["H", "2i", 0.3866, 0.8916, 0.5259], ["H", "2i", 0.3871, 0.9629, 0.0894], ["H", "2i", 0.4122, 0.5676, 0.6213], ["H", "2i", 0.423, 0.7218, 0.9011], ["H", "2i", 0.461, 0.1948, 0.7016], ["As", "2i", 0.2345, 0.3604, 0.3872], ["O", "2i", 0.0457, 0.3064, 0.9849], ["O", "2i", 0.1993, 0.5231, 0.2788], ["O", "2i", 0.2856, 0.4698, 0.5905], ["O", "2i", 0.3956, 0.2912, 0.3336], ["N", "2i", 0.107, 0.9682, 0.1857]], "relaxed_in": "r²SCAN+rVV10", "starting_structure": "a measured one from the Crystallography Open Database"}, "values": {"r²SCAN_gap_without_the_coupling_eV": 3.22, "r²SCAN_gap_with_the_coupling_eV": 3.22, "valence_top_at": "zone-boundary point k = (−0.5, 0.5, 0.5)", "conduction_bottom_at": "zone-boundary point k = (0, 0.5, −0.5)", "valence_spin_splitting_meV": 0, "valence_spin_splitting_coefficient_α_eV_Å": 0, "conduction_spin_splitting_meV": 0, "conduction_spin_splitting_coefficient_α_eV_Å": 0}, "ground_state": {"method": "r²SCAN+rVV10", "program": "dft", "energy_above_hull_meV_per_atom": 225, "magnetic_order": "none"}, "notes_on_the_results": {"notes": ["Without the coupling, neither edge is a threefold level that lies clear of the other bands, so no split-off energy is given.", "The remaining notes are on the crystal's structure and ground state.", "Its volume ends 8% smaller than in the measured structure from which it began. The calculation leaves out thermal and zero-point expansion."]}, "run_times": {"this_property": ["r²SCAN single point, 2 runs (50 atoms): 8 s (3×3×3 k-mesh) and 14 s (96 k-points) on 16 vCPUs (AMD EPYC).", "r²SCAN single point with band energies, 3 runs (50 atoms, 3×3×3 k-mesh): from 14 s (bands at 15 k-points) to 24 s (bands at 47 k-points) on 16 vCPUs, summing to 54 s.", "r²SCAN+SOC single point with band energies (50 atoms, 3×3×3 k-mesh, with a search for the band edges over many further k-points): 14 s on 16 vCPUs (AMD EPYC).", "Together these used 24 vCPU-minutes."]}}